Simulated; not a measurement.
{"formula": "Ba2(BO3)Br", "space_group": "P-3m1", "property": "point defect", "of": {"defect": "La on Ba's site", "site": ["Ba", "2d", "1/3", "2/3", 0.0733]}, "method": {"name": "r²SCAN supercell at one k-point, searched from several starting structures in PBEsol, relaxed in VASP, given its energies by single points in our DFT code, corrected for its size, and set against HSE06's band edges", "program": "VASP 6.6.1 for the supercells' structures, with our DFT code for their energies, our DFT code for the band edges and the permittivity, and pydefect 0.10.1 for the correction", "known_error": "Twenty donors' levels were 0.15 eV from measured ones on average, but the seven deeper than 0.1 eV were 0.4 off and the worst 1.4; formation energies were 0.5 eV off for Schottky and Frenkel pairs, nearly all in halides, and a like calculation of neutral oxygen vacancies was 0.8 eV off. All those tests but the oxygen vacancies' had VASP's energies for the supercells, and not our DFT code's. The cells weren't relaxed again in our DFT code, which would usually change the energies only slightly."}, "notes": ["Charges from +1 to −1 were calculated, in a supercell of 56 atoms whose images lie 11.1 Å apart. There, at one mean-value k-point, away from Γ, VASP relaxed eleven defect structures with PBEsol, and then, with r²SCAN, the best at each charge that the defect held. A relaxation stops, often at its first step in the second functional, once it is predicted to gain under 4 meV more in the first or 8 meV in the second, and that gain is counted. One that runs out of steps may have up to 50 meV left. The size correction (after Kumagai and Oba) uses a static permittivity of 7.5 to 9.5 by axis. Of two sites it is on the one that is lowest at a charge of +1, by 0.07 eV in PBEsol. Its other charges were started only there, and on another site its levels may differ.", "The remaining notes are on the crystal's structure and ground state.", "The gap in r²SCAN is typically 20 to 30% too narrow, by our tests."], "caution": "Some of these results are doubtful; see the notes after them.", "structure": {"cell": {"a": 5.527, "c": 11.089}, "sites": [["Ba", "2d", "1/3", "2/3", 0.0733], ["Ba", "2d", "1/3", "2/3", 0.7019], ["B", "2c", 0, 0, 0.1322], ["O", "6i", 0.1449, 0.8551, 0.8681], ["Br", "2d", "1/3", "2/3", 0.3874]], "relaxed_in": "r²SCAN", "starting_structure": "a calculated one from the Open Quantum Materials Database"}, "values": {"host_band_gap_eV": 4.89, "stable_charges": [1, 0], "further_charges_may_be_stable": true, "transition_levels": [{"charges": "+1/0", "above_valence_band_eV": null, "below_conduction_band_eV": null}], "formation_energy_with_fermi_level_at_valence_band_top_eV": {"+1": -2.88, "0": null}, "formation_energy_with_fermi_level_in_mid_gap_eV": -0.44, "growth_for_these_energies": {"favours_the_defect": "most", "chemical_potentials_from_elements_at_0_K_eV": {"La": -2.16, "Ba": -1.58}, "in_equilibrium_with": ["solid LaB₆ from the Materials Project", "solid LaBO₃ from the Materials Project", "solid La₂₆O₂₇(BO₃)₈ from the Materials Project", "solid Ba₄OBr₆ from the Materials Project"]}, "unpaired_electrons": {"+1": 0, "0": 1}}, "ground_state": {"method": "r²SCAN", "program": "our DFT code", "energy_above_hull_meV_per_atom": 0, "magnetic_order": "none"}, "notes_on_the_results": {"notes": ["Aligned by the mean electrostatic potential, HSE06's valence-band top lies 0.78 eV below r²SCAN's, and its conduction-band bottom 0.21 eV above r²SCAN's, whose gap is 3.89 eV with the supercell's settings. Unless it is said below, a deep level stays put while those edges move, so its depth changes by that edge's shift.", "The formation energies and levels are from single points in our DFT code with r²SCAN, at the same k-point, on the structures that VASP relaxed: the perfect cell's and the defect's at charges of +1 and 0, and also as the trapped electron distorts it. The elements' energies are our DFT code's too, as the chemical potentials are. The structures, the spins, the orbitals that decide which states count and the relaxation that follows a capture are VASP's. So are r²SCAN's own gap and band edges above.", "It isn't known whether the defect can turn negative.", "At a charge of +1, it has 9 O at 2.68 to 2.72 Å, 3 B at 3.16 Å and 1 Br at 3.43 Å, where Ba had 9 O at 2.85 to 2.90 Å, 3 B at 3.26 Å and 1 Br at 3.48 Å. At a charge of 0 the defect has the localised electron. 99% of its orbital is on one La. The La's 9 bonds to O, of 2.68 to 2.72 Å, lengthen by between 0.10 and 0.15 Å, and its bond to Br, of 3.43 Å, lengthens by 0.12 Å.", "The following capture's numbers are only for information, and aren't settled, since the energy of one of its two charges isn't. At a charge of 0 the defect can capture a hole from the valence-band top, which frees 3.61 eV. The atoms then move, by 2.7 amu^½ Å in mass-weighted distance, and give 1.04 eV to phonons, so the emission peaks at 2.57 eV. Of that relaxation, 0.42 eV is the correction for the cell's size, mostly for the ions' polarisation beyond it. The motion and its forces are only those within the cell. By the forces that set off that motion, the phonons' mean energy is 54 meV, and so the Huang–Rhys factor is 19. That makes the band 0.56 eV wide at half its height in the cold, and 0.63 eV at 300 K. The two states' parabolas cross 1.6 eV up, which is the classical barrier to capture without light. Any error in HSE06's gap passes into these energies.", "Where La has a partly filled d or f shell, its levels are less sure, since r²SCAN misplaces such a shell. At a charge of −1 the extra electrons spread widely from each of the search's usual starting structures that settled in PBEsol, whose conduction band lies too low. So four distorted starting structures were relaxed again at a k-point where that band lies 0.31 eV higher. None gave a settled structure with those electrons localised in the gap. A DX centre isn't ruled out.", "At a charge of 0 the electron settles on La, whose empty 4f levels r²SCAN puts too low, so that charge's energy and levels aren't settled.", "These numbers aren't settled, and are only for information. With the Fermi level at the valence-band top, the formation energy came out at 0.73 eV at a charge of 0. A localised carrier's energy is from an orbital of the distorted cell without it, and moves with its band edge from r²SCAN to HSE06. Counted from the valence-band top, the runs put the level (+1/0) at 3.61 eV.", "Br₂ and O₂ are taken as no richer than at 1000 K and 1 bar, and all else is at 0 K. With the Fermi level less than 2.88 eV above the valence-band top its energy is below zero, so it would form until it had pushed the Fermi level back.", "Only the nearest neighbours are listed, so longer bonds may be left out. HSE06 often makes so wide a gap too narrow, by a few tenths of an eV or, in the widest, by over 2 eV, so levels may lie further from one edge or both than is given, and one just inside the true gap may be missed. The edges' error also passes into the formation energies of charged states, and of those with a shallow or localised carrier.", "Since r²SCAN puts La's 4f levels too low, the charge of 0 may not be stable at all."]}, "run_times": {"this_property": ["Our DFT code, r²SCAN single point (14 atoms, 36 k-points): 6 s on 4 vCPUs (Intel Xeon).", "Our DFT code, HSE06 single point with band energies (14 atoms, 36 k-points, bands at 1 k-point): 27 s on 16 vCPUs (Intel Xeon).", "Our DFT code, r²SCAN single point with band energies (14 atoms, 81 k-points, bands at 4 k-points): 6 s on 4 vCPUs (Intel Xeon).", "Our DFT code, r²SCAN DFPT Γ-point phonons, permittivity and Born charges with their ground state (14 atoms, 36 k-points, further k-points of its own for the field's response): 22 s on 16 vCPUs (AMD EPYC).", "pydefect, finite-size charge corrections, 17 runs: 2 to 3 s each on 4 vCPUs, summing to 38 s.", "Our DFT code, r²SCAN single point, 4 runs (56 atoms, 1 k-point): from 18 s (charged cell) to 40 s (spin-polarised) on 4 vCPUs (Intel Xeon), summing to 1.7 min.", "Our DFT code, r²SCAN single point with band energies (14 atoms, 81 k-points, bands at 14 k-points): 14 s on 4 vCPUs (Intel Xeon).", "Its runs, timed or not, include those on the perfect crystal, and any on an element, but not those behind its hull of competing phases."]}}